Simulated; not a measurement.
{"formula": "Mg3ZnTe4", "space_group": "P-43m", "property": "point defect", "of": {"defect": "Zn on Mg's site"}, "method": {"name": "HSE06 supercell at one k-point, with the atoms held where r²SCAN+rVV10 left them after a search in PBEsol, and corrected for its size", "program": "VASP 6.6.1, with our DFT code for the band gap and the permittivities, and pydefect 0.10.1 for the correction", "known_error": "This sort of defect wasn't checked systematically, but donors' levels deeper than 0.1 eV were 0.3 eV from measured ones on average, and anion vacancies' 0.5 eV."}, "notes": ["Charges from +2 to −2 were calculated, in a supercell of 48 atoms whose images lie 11.0 Å apart. There, at one k-point, VASP relaxed 13 defect structures with PBEsol, and then, with r²SCAN+rVV10, the best at each charge that the defect held. A relaxation stops, often at its first step in the second functional, once it is predicted to gain under 4 meV more in the first or 8 meV in the second, and that gain is counted. One that runs out of steps may have up to 50 meV left. The size correction (after Kumagai and Oba) uses a static permittivity of 8.0.", "An electron that might trap itself beside it wasn't sought. Only the nearest neighbours are listed, so longer bonds may be left out.", "The remaining notes are on the crystal's structure and ground state.", "The gap in r²SCAN+rVV10 is typically 20 to 30% too narrow, by our tests.", "With spin–orbit coupling a gap in r²SCAN+rVV10 is usually too narrow, so it needn't be nearer the real one than the gap without."], "caution": "Some of these results are doubtful; see the notes after them.", "values": {"host_band_gap_eV": 2.82, "stable_charges": [0], "transition_levels": []}, "structure": {"cell": {"a": 6.351}, "sites": [["Mg", "3c", 0, 0.5, 0.5], ["Zn", "1a", 0, 0, 0], ["Te", "4e", 0.242, 0.242, 0.242]], "relaxed_in": "r²SCAN+rVV10", "starting_structure": "a calculated one from the Alexandria database"}, "ground_state": {"method": "r²SCAN+rVV10", "program": "our DFT code", "energy_above_hull_meV_per_atom": 15, "magnetic_order": "none"}, "notes_on_the_results": {"notes": ["VASP then ran HSE06 on one of the defect's structures and on the perfect cell, with the atoms held. Those are the states that were stable in r²SCAN or might become so, and the hybrid hasn't tested any other charge. The valence-band top is the perfect cell's highest level, moved by r²SCAN's step from its k-point to the true top, and the gap of 2.8 eV is HSE06's by our DFT code. These values leave out spin–orbit coupling, which narrows the ground state's gap by 0.26 eV.", "The defect is neutral at every Fermi level, with no level found in the gap. No positive state was found to be stable in the gap. No negative state was found to be stable in the gap.", "Counting from the valence-band top, the study from r²SCAN+rVV10's energies, in the same gap, has no level in the gap.", "At a charge of 0, it has 4 Te at 2.65 Å, where Mg had 4 Te at 2.78 Å.", "HSE06 often makes so wide a gap too narrow, by a few tenths of an eV or, in the widest, by over 2 eV, so levels may lie further from one edge or both than is given, and one just inside the true gap may be missed."]}, "run_times": {"this_property": ["Our DFT code, r²SCAN single point, 2 runs (8 atoms): 4 s (32 k-points) and 30 s (256 k-points) on 4 vCPUs (Intel Xeon).", "Our DFT code, r²SCAN single point with band energies, 3 runs (8 atoms): from 7 s (32 k-points, bands at 4 k-points) to 11 s (32 k-points, bands at 19 k-points) on 4 vCPUs (Intel Xeon), summing to 25 s.", "Our DFT code, HSE06 single point (8 atoms, 32 k-points): 23 s on 16 vCPUs (Intel Xeon).", "Our DFT code, r²SCAN DFPT Γ-point phonons, permittivity and Born charges with their ground state (8 atoms, 54 k-points, 96-point k-mesh for the field's response in a reduced basis): 14 min on 4 vCPUs (Intel Xeon).", "pydefect, finite-size charge corrections, 17 runs: 2 to 3 s each on 4 vCPUs, summing to 35 s.", "Its runs, timed or not, include those on the perfect crystal, and the semilocal search for the defect's structures."]}}